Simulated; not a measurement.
{"series": "Loss of SiCl3 from M(SiCl3)(NMe2)3 as a radical, in the gas", "what_changes": "the central atom, M", "about": "These values are gathered from the members' own records, and the series may have further members that aren't given here. A pair of members is compared in the methods that have both. The methods disagree on it if two put it in opposite orders, each by more than any stated margin, and it's otherwise too close to tell if one is within that margin. Signs are counted likewise. A percentage is null where the mean size is within the margin. Agreement between methods doesn't show that they're right.", "quantities": [{"quantity": "the reaction's enthalpy at 298 K, in kJ/mol", "methods_and_checks": [{"for": ["Ti(SiCl3)(NMe2)3", "Zr(SiCl3)(NMe2)3", "Hf(SiCl3)(NMe2)3"], "about": "Single points, in Gaussian bases, on PBE0-D3(BJ) structures, with shared vibrational and spin–orbit terms. CCSD(T) is in a triple-zeta basis, with MP2's correction to quadruple zeta. A member may never have been made. The check that follows covers only the members that are marked as within it. On 30 measured transition metals' bond enthalpies (nearly all to F, Cl or methyl, and none of them to Zr or Hf), ωB97M-V is off by a mean of 18 kJ/mol (4.8%), and passes the marks that were set beforehand."}, {"for": ["Si(SiCl3)(NMe2)3"], "about": "Single points, in Gaussian bases, on PBE0-D3(BJ) structures, with shared vibrational and spin–orbit terms. CCSD(T) is in a triple-zeta basis, with MP2's correction to quadruple zeta. A member may never have been made. The check that follows covers only the members that are marked as within it. On 36 measured main-group bond enthalpies (nearly all to H, halogens or alkyls, and none of them to Ga or In), ωB97M-V is off by a mean of 10 kJ/mol (3.1%), and passes the marks that were set beforehand."}], "members": [{"member": "Ti(SiCl3)(NMe2)3", "note": "ωB97M-V's reaction energy is 26 kJ/mol below CCSD(T)'s 315 (both electronic), so the main value is unsure.", "ωB97M-V": 280.6, "PBE0-D3(BJ)": 280.4, "r²SCAN-D4": 281.6, "ωB97M(2)": 305.5, "CCSD(T)": 306.4}, {"member": "Zr(SiCl3)(NMe2)3", "ωB97M-V": 330.3, "PBE0-D3(BJ)": 316.1, "r²SCAN-D4": 300.9, "ωB97M(2)": 330.8, "CCSD(T)": 328.6}, {"member": "Hf(SiCl3)(NMe2)3", "ωB97M-V": 348.3, "PBE0-D3(BJ)": 331.3, "r²SCAN-D4": 315.6, "ωB97M(2)": 348.9, "CCSD(T)": 344.8}, {"member": "Si(SiCl3)(NMe2)3", "note": "It's within the check.", "ωB97M-V": 360.5, "PBE0-D3(BJ)": 339.3, "r²SCAN-D4": 318.6, "ωB97M(2)": 355.5, "CCSD(T)": 351.9}], "agreement": {"margin": 4.0, "all methods": {"on_each_member's_sign": {"agree": 4, "disagree": 0}, "on_each_pair's_order": {"agree": 5, "disagree": 0, "too_close_to_tell": 1}}, "PBE0-D3(BJ) against ωB97M-V": {"on_each_member's_sign": {"agree": 4, "disagree": 0}, "on_each_pair's_order": {"agree": 6, "disagree": 0}, "mean_difference": -13.2, "mean_absolute_difference_as_percent_of_the_mean_size": 4.0, "mean_absolute_difference_in_changes_between_members_as_percent_of_their_mean_size": 25.5}, "r²SCAN-D4 against ωB97M-V": {"on_each_member's_sign": {"agree": 4, "disagree": 0}, "on_each_pair's_order": {"agree": 5, "disagree": 0, "too_close_to_tell": 1}, "mean_difference": -25.8, "mean_absolute_difference_as_percent_of_the_mean_size": 8.0, "mean_absolute_difference_in_changes_between_members_as_percent_of_their_mean_size": 51.2}, "ωB97M(2) against ωB97M-V": {"on_each_member's_sign": {"agree": 4, "disagree": 0}, "on_each_pair's_order": {"agree": 6, "disagree": 0}, "mean_difference": 5.25, "mean_absolute_difference_as_percent_of_the_mean_size": 2.3, "mean_absolute_difference_in_changes_between_members_as_percent_of_their_mean_size": 34.8}, "CCSD(T) against ωB97M-V": {"on_each_member's_sign": {"agree": 4, "disagree": 0}, "on_each_pair's_order": {"agree": 6, "disagree": 0}, "mean_difference": 3.0, "mean_absolute_difference_as_percent_of_the_mean_size": 3.0, "mean_absolute_difference_in_changes_between_members_as_percent_of_their_mean_size": 40.7}}}, {"quantity": "the length of the bond that breaks, in Å", "methods_and_checks": ["Relaxed in PBE0-D3(BJ), in the DFT code. On 33 measured gas-phase bond lengths, PBE0-D3(BJ) is off by a mean of 0.009 Å (0.5%), and passes the marks that were set beforehand."], "members": [{"member": "Ti(SiCl3)(NMe2)3", "PBE0-D3(BJ)": 2.587}, {"member": "Zr(SiCl3)(NMe2)3", "PBE0-D3(BJ)": 2.754}, {"member": "Hf(SiCl3)(NMe2)3", "PBE0-D3(BJ)": 2.73}, {"member": "Si(SiCl3)(NMe2)3", "PBE0-D3(BJ)": 2.371}]}]}